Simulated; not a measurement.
{"formula": "LuCoH3", "space_group": "Cmcm", "property": "refractive index and optical absorption", "method": {"name": "r²SCAN by independent particles, moved to HSE06's gap, without excitons, local fields, phonons or spin–orbit coupling", "program": "dft", "known_error": "We have no test on magnets, and in our tests on 54 other crystals with direct gaps over 1.2 eV, it missed the refractive index measured below the gap by 3% on average."}, "notes": ["In a magnet one shift for all transitions is crude, and those within an ion's own shell, which colour many such crystals, are missing.", "HSE06 can open a false gap in a magnetic chalcogenide, pnictide or intermetallic compound of V, Cr, Fe, Co or Ni that is really a metal, or make a real gap far too wide: in one of our tests three times the measured one.", "The onsets share the error of HSE06's gap. In our tests on 44 magnetic insulators of 3d metals, HSE06 missed the measured gap, mostly an edge of absorption, by 0.7 eV on average, and was usually too wide.", "The remaining notes are on the crystal's structure and ground state.", "r²SCAN can choose the wrong magnetic order, or give one to a crystal that really has none.", "r²SCAN puts the magnetic metals Cr, Fe and Co too low in energy beside many of their compounds, so this crystal's energy above the hull may be too high."], "caution": "Some of these results are doubtful; see the notes after them.", "values": {"refractive_index_at_long_wavelengths": 3.73, "electronic_permittivity": 13.9, "refractive_index_at_589_nm": 5.06, "refractive_index_at_589_nm_by_polarisation": {"along a": 6.26, "along b": 4.48, "along c": 4.23}, "birefringence_at_long_wavelengths": 0.609, "birefringence_at_589_nm": 2.168, "abbe_number": null, "onset_of_direct_absorption_at_1_per_μm_eV": 1.02, "onset_above_band_gap_eV": 0.49, "onset_of_direct_absorption_at_10_per_μm_eV": 1.33, "direct_absorption_at_589_nm_per_μm": 34, "efficiency_of_an_ideal_solar_cell_0.5_μm_thick_by_direct_absorption_percent": 11.4}, "structure": {"cell": {"a": 3.604, "b": 10.802, "c": 4.428}, "sites": [["Lu", "4c", 0, 0.1301, 0.25], ["Co", "4c", 0, 0.4186, 0.25], ["H", "4c", 0, 0.9222, 0.25], ["H", "8f", 0, 0.3149, 0.0012]], "relaxed_in": "r²SCAN", "starting_structure": "a calculated one, made by putting other elements into a structure from the Materials Project or the Crystallography Open Database and relaxing it with the learned potential PET-OMat"}, "ground_state": {"method": "r²SCAN", "program": "dft", "energy_above_hull_meV_per_atom": 15, "magnetic_order": "antiferromagnetic"}, "notes_on_the_results": {"notes": ["Every transition is moved up by 0.36 eV, which makes the least direct gap 1.01 eV, as in HSE06. The band gap in HSE06 is 0.53 eV, and without phonons nothing is absorbed between the two.", "The transition across r²SCAN's least direct gap is weak: its Kane energy 2|p|²/m is 0.64 eV, as a mean over polarisations (1.3 along a, 0.39 along b and 0.27 along c). That is summed over the 2 transitions within about 0.03 eV of the lowest. The first transition at that point whose mean Kane energy is 1 eV or more lies 1.31 eV higher.", "Some polarisation reaches 1 per μm at 1.01 eV, and at 1.21 eV all of them do, a spread of 0.20 eV. By axis, it is first reached at 1.01 eV along a, 1.04 eV along b and 1.02 eV along c.", "Up to 8 eV, the mean ε₂, smoothed by 0.1 eV, has a peak of 20 at 2.3 eV.", "Light of 589 nm lies above the direct gap, so the index there is the real part of a complex one, which we haven't tested and which can change fast with the wavelength. The mean index doesn't rise from 656 nm to 486, where it is 4.41 and 3.20, so it has no Abbe number.", "Sunlight (AM1.5G) offers 65.7 mA/cm² above the band gap of 0.53 eV, of which a film 500 nm thick on a mirror, with no reflection at its front, absorbs 47.1 by direct transitions. With only the radiative loss of a perfect absorber with that gap, a film's efficiency would be 11.4%. With so indirect a gap a real film also absorbs with a phonon's help, as silicon does, and could be far more efficient.", "The order of its spins splits polarisations that the given structure makes alike, so the spread of the onsets is unsure, and the birefringence may owe something to that order.", "The remaining notes are on the crystal's structure and ground state.", "Calculated moments can open a gap as narrow as this crystal's in one that is really a metal, as r²SCAN's do in TaSe₂, though a real gap may also be wider."]}, "run_times": {"this_property": ["HSE06 single point with band energies (20 atoms, 50 k-points, bands at 7 k-points, spin-polarised): 30 s on 16 vCPUs (AMD EPYC).", "PBEsol+U single point, 2 runs (20 atoms, 18 k-points, spin-polarised): 4 to 9 s each on 4 vCPUs.", "PBEsol+U search for the lowest filling of the orbitals (20 atoms, 18 k-points, spin-polarised, light settings): 27 s on 4 vCPUs (Intel Xeon Platinum 8259CL).", "HSE06 single point with band energies (20 atoms, 50 k-points, bands at 7 k-points, spin-polarised): 5.2 min on 16 vCPUs (Intel Xeon).", "r²SCAN single point with independent-particle optics, 2 runs (20 atoms, 210 k-points, spin-polarised): 2.1 min (1 k-point for the optics, 65 empty bands) and 27 min (86 empty bands, k·p interpolation between the k-points) on 4 vCPUs (Intel Xeon).", "Together these used 3.5 vCPU-hours."]}}